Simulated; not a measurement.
{"formula": "CaLa3Mg4", "space_group": "Pmmm", "property": "Bader charges", "method": {"name": "r²SCAN, with Bader's analysis of the density", "program": "our DFT code", "known_error": "In our tests on over 100 crystals, our DFT code's and VASP's mean charges of an element differed by 0.01 e in the median, and by about 0.3 e at most, in perchlorates, where our DFT code's match a calculation with all the electrons."}, "notes": ["Sites are numbered by element in the order of the structure's list, and are given only where an element's atoms differ by 0.05 e or more.", "A Bader charge is not an oxidation state: in a salt it's usually smaller, and in an alloy it also counts how the atoms share the space.", "Our own script averages the atoms' charges, and gives any maximum of the density on a bond between two like atoms of a non-metal or metalloid to those atoms.", "Electrons between the atoms, as in an electride, count as an atom's unless the density has a maximum there."], "structure": {"cell": {"a": 3.994, "b": 5.634, "c": 11.231}, "sites": [["Ca", "1a", 0, 0, 0], ["La", "1c", 0, 0, 0.5], ["La", "2r", 0, 0.5, 0.2534], ["Mg", "1f", 0.5, 0.5, 0], ["Mg", "1h", 0.5, 0.5, 0.5], ["Mg", "2s", 0.5, 0, 0.2485]], "relaxed_in": "r²SCAN", "starting_structure": "a calculated one from the Alexandria database"}, "values": {"mean_charges_e": {"Ca": 1.21, "La": 0.63, "Mg": -0.77}, "charges_of_unlike_sites_e": {"Mg1": -0.95, "Mg2": -0.61, "Mg3": -0.77}, "mean_basin_volumes_Å3": {"Ca": 18.1, "La": 33.4, "Mg": 33.6}}, "ground_state": {"method": "r²SCAN", "program": "our DFT code", "energy_above_hull_meV_per_atom": 12, "magnetic_order": "none"}, "run_times": {"this_property": ["Our DFT code, r²SCAN single point with Bader charges (8 atoms, 378 k-points): 32 s on 4 vCPUs (AMD EPYC)."]}}